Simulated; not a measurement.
{"formula": "Zr4Sn", "space_group": "Imma", "property": "orbital make-up of the electronic states", "method": {"name": "r²SCAN, with Löwdin's projections of the states", "program": "our DFT code", "known_error": "In our tests on 61 crystals, our DFT code and VASP agreed within 0.05 eV on a centre and 1 point on a share nine times in ten, but another choice of orbitals often changes a share by 10 to 60% of itself, and typically moves a centre by 0.1 eV, or by 0.3 for an early metal's d and 0.7 for a metal's p."}, "notes": ["Our DFT code projects the states on free atoms' orbitals, made orthogonal by Löwdin's method, and our own script averages over energy, so counts and shares are approximate.", "A shell's centre is the mean energy of the middle 80% of its filled states, over all its element's atoms, and its marks are the means around their 10% and 90% points. Its count includes its share of the bonds, so a formally empty shell has one too.", "Energies are from the Fermi level, and states are counted down to −17 eV. A shell may have gaps between its marks, so its centre is a mean and needn't be a level. Weight in a distant band can pull a mark far out, and the centre too.", "Densities of states are of both spins, and are converged to about 5%, except beside narrow peaks and in dips. Those at the Fermi level are averaged over about 0.1 eV, so beside a steep edge they take in its tail.", "The rest of the states lies in shells that aren't named, such as most elements' outer s, or in no orbital, as between the atoms. Most metals' empty p shells aren't projected on, so their neighbours' counts and shares take in part of that weight.", "These states are calculated without spin–orbit coupling, which would split Sn 5p."], "structure": {"cell": {"a": 4.937, "b": 6.092, "c": 14.836}, "sites": [["Zr", "4a", 0, 0, 0], ["Zr", "4e", 0, 0.25, 0.4015], ["Zr", "8h", 0, 0.005, 0.1979], ["Sn", "4e", 0, 0.25, 0.6105]], "relaxed_in": "r²SCAN", "starting_structure": "a calculated one from the Alexandria database"}, "values": {"filled_shells": {"Zr 4d": {"electrons_per_atom": 3.2, "centre_eV": -1.4, "lower_mark_eV": -3.3, "upper_mark_eV": -0.3}, "Sn 5s": {"electrons_per_atom": 1.3, "centre_eV": -8.01, "lower_mark_eV": -8.5, "upper_mark_eV": -6.2}, "Sn 5p": {"electrons_per_atom": 3.0, "centre_eV": -2.92, "lower_mark_eV": -4.2, "upper_mark_eV": -1.2}}, "states_at_the_fermi_level_per_eV_per_atom": 0.88, "mean_states_per_eV_per_atom_in_ranges_from_the_fermi_level": {"−1.5 to 0 eV": 1.08, "−0.3 to 0 eV": 1.12, "0 to 0.3 eV": 1.06, "0 to 1.5 eV": 0.79}, "shares_at_the_fermi_level_percent": {"Zr 4d": 87, "Sn 5p": 5, "Sn 5s": 1, "the rest": 7}, "states_at_the_fermi_level_per_eV_per_atom_of_its_element": {"Zr 4d": 0.96, "Sn 5s": 0.023, "Sn 5p": 0.22}}, "ground_state": {"method": "r²SCAN", "program": "our DFT code", "energy_above_hull_meV_per_atom": 105, "magnetic_order": "none"}, "notes_on_the_results": {"notes": ["Within 1.5 eV of the Fermi level the density of states, per eV and atom and averaged over about 0.1 eV, is highest (1.44) at −0.30 eV. It stays above half of that from −1.23 to +0.83 eV. Within 1.5 eV of the Fermi level it is lowest (0.55) at +0.95 eV."]}, "run_times": {"this_property": ["Our DFT code, r²SCAN single point with density of states (10 atoms, 8×8×8 k-mesh, 14×14×14 k-mesh for the density of states): 66 s on 16 vCPUs (Intel Xeon)."]}}